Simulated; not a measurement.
{"formula": "SiTe", "space_group": "Cmc2_1", "property": "Raman spectrum", "method": {"name": "harmonic modes at Γ, from force constants by displacements in r²SCAN+rVV10, and Born charges and Raman tensors by perturbation theory in r²SCAN, with Placzek's formula for a powder's areas at 532 nm and 300 K, off resonance", "program": "The DFT code, with our own scripts for the modes, their symmetries and their areas", "known_error": "In our tests on 40 insulators, half of 110 measured Raman lines were met within 1.4%, and nine in ten within 7%; the line of largest area was the one that is measured strongest in 8 of 10 crystals (whose spectra we took from memory), and no efficiency was set against a measured one."}, "notes": ["Strongest means of largest area. Widths aren't calculated, and a narrow line may stand taller.", "Only a few kinds of bond are examined in naming a mode's motion, so it may also stretch others.", "Polar modes are given at their transverse frequencies, with only the Raman area that is scattered within about 15 cm⁻¹ of those. Their longitudinal and oblique waves scatter at other frequencies, and are left out of the lines, the total and the shares.", "The values leave out spin–orbit coupling.", "The remaining notes are on the crystal's structure and ground state.", "Without spin–orbit coupling, a narrow gap in r²SCAN+rVV10 of a compound of Sb, Te, Hg or Tl can be too wide as well as too narrow."], "caution": "Some of these results are doubtful; see the notes after them.", "structure": {"cell": {"a": 3.839, "b": 14.692, "c": 4.066}, "sites": [["Si", "4a", 0, 0.0414, 0], ["Te", "4a", 0, 0.3496, 0.3936]], "relaxed_in": "r²SCAN+rVV10", "starting_structure": "a calculated one from the Alexandria database"}, "values": {"lines_allowed_by_symmetry": 9, "strongest_line_cm-1": 69, "strongest_line_percent_of_area": 51, "strongest_line_efficiency_1e-9_per_cm_per_sr": 39000, "total_efficiency_1e-9_per_cm_per_sr": 77000, "lines": [{"frequency_cm-1": 58, "symmetry": "B2", "area_percent_of_strongest": 9, "kinetic_energy_and_motion": "Te 99%"}, {"frequency_cm-1": 69, "symmetry": "A1", "area_percent_of_strongest": 100, "kinetic_energy_and_motion": "Si 52%, Te 48%"}, {"frequency_cm-1": 88, "symmetry": "A2", "area_percent_of_strongest": 12, "kinetic_energy_and_motion": "Te 87%"}, {"frequency_cm-1": 135, "symmetry": "A1", "area_percent_of_strongest": 31, "kinetic_energy_and_motion": "Te 66%, Si 34%"}, {"frequency_cm-1": 306, "symmetry": "B1", "area_percent_of_strongest": "<1", "kinetic_energy_and_motion": "Si 82%, Te 18%"}, {"frequency_cm-1": 312, "symmetry": "A2", "area_percent_of_strongest": 5, "kinetic_energy_and_motion": "Si 87%"}, {"frequency_cm-1": 340, "symmetry": "B2", "area_percent_of_strongest": "<1", "kinetic_energy_and_motion": "Si 82%, Te 18%"}, {"frequency_cm-1": 440, "symmetry": "A1", "area_percent_of_strongest": 37, "kinetic_energy_and_motion": "Si 96%"}, {"frequency_cm-1": 508, "symmetry": "B2", "area_percent_of_strongest": 2, "kinetic_energy_and_motion": "Si 99%; stretches Si–Si"}], "optical_modes_by_where_symmetry_allows_them": {"Raman": "2A2", "Raman and infrared": "3A1 + B1 + 3B2"}, "mean_electronic_permittivity": 10.67}, "ground_state": {"method": "r²SCAN+rVV10", "program": "dft", "energy_above_hull_meV_per_atom": 58, "magnetic_order": "none"}, "notes_on_the_results": {"notes": ["With a least direct gap of only 0.73 eV in r²SCAN+rVV10, the Raman strengths are rough, and in our test a gap of 1.2 eV gave ZnO the wrong strongest line. They grow fast as a gap narrows, so any error in the gap shows in them, and a laser of 2.33 eV that is near the real gap, or above it, gives other strengths, by resonance.", "A separate calculation of its harmonic spectrum, by frozen waves, found no imaginary mode at its own wavevectors."]}, "run_times": {"this_property": ["r²SCAN+rVV10 finite-difference Γ-point phonons with their ground state (4 atoms, 336 k-points): 23 s on 16 vCPUs (AMD EPYC).", "r²SCAN DFPT permittivity and Born charges with their ground state (4 atoms, 336 k-points, further k-points of its own for the field's response): 66 s on 4 vCPUs (Intel Xeon 6975P-C).", "r²SCAN DFPT Raman tensors and χ⁽²⁾ with their ground state (4 atoms, 72 k-points, 576-point k-mesh for the density and further k-points of its own for the field's response): 5.2 min on 16 vCPUs (AMD EPYC).", "Together these used 94 vCPU-minutes."]}}